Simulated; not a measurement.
{"step": "CH3NHCH2CH2* → CH3NHCH2CH* + H*", "face": "Ni(111)", "about": "Part of a network of reactions for the thermal atomic layer deposition of Ni on itself. The slab was cut from the crystal at rev-vdW-DF2's lattice (a = 3.497 Å), and is 6.1 Å thick, with its lowest 50% of atoms held. It's a magnet in rev-vdW-DF2, with up to 0.7 μB on an atom, and the learned potentials that proposed its structures take no spin. In rev-vdW-DF2's tests of this slab with Cl, CO and an adatom, a finer k-mesh than the energies' moved an energy of adsorption by up to 0.01 eV (0.8%), a wider cell (where the site was the same) by 0.007 eV (0.4%), and more held layers by 0.01 eV (0.6%), where the percentages are of those energies' mean size. r²SCAN+rVV10 makes the clean slab a stronger magnet than rev-vdW-DF2 does (0.81 μB an atom against 0.65), and can stand apart on it: counted from CH₄ and H₂, it puts a C atom 0.48 eV higher, against at most 0.13 on the pure metals without spin.", "method": "Plane-wave PAW DFT in our DFT code. rev-vdW-DF2 made the structures and vibrations, from starts that learned potentials proposed, and r²SCAN+rVV10, optB88-vdW and RPBE are single points on those structures. optB88-vdW is close kin to rev-vdW-DF2, so their agreement shows little, and RPBE has no dispersion, so it binds large fragments too weakly. A star marks what is adsorbed. Each fragment is alone in its cell on a clean face, where a film that grows is crowded and rough. Energies are electronic, with no zero-point energy unless they say so. The slab is Ni64, with its lowest 32 atoms held, in a cell of 0.85 nm² by 25 Å, with a dipole correction. Its k-mesh is 2×2 shifted for structures and 3×3 shifted for energies, which are extrapolated from a Gaussian smearing of 0.2 eV. Each energy had a search for lower electronic states. rev-vdW-DF2's also tested for a magnet, and the other methods have spin only where it found one. Wavenumbers are with the slab held still, so by the reduced mass the stretch of a bond to one of its atoms is too low, by up to about half where that atom is much the lighter. Reactants and products are each at their lowest found, and apart, from runs that aren't among those timed here. Atoms count as bonded within 1.22 times the sum of their covalent radii plus 0.1 Å, and hollows of different stacking aren't told apart.", "search": "The learned potential PET-MAD began 18 scans and 40 guesses with the bonds half made, and refined the lowest, which it also tried at 24 other places. Another learned potential climbed from 32 copies of the lowest tops. DFT tried 2 of the lowest paths, and a lower one may exist. Moves between sites and conformers are taken to be faster than the step. One calculator jumped between all these structures, which is the likely cause of any warning on its trajectory's energy.", "known_errors": ["Against 15 barriers of small molecules on Ru, Rh, Ir and NiAl, derived from measurements (three are those of functionals that match molecular beams, one of them RPBE), the mean absolute error was 0.41 eV (46% of the mean size) in rev-vdW-DF2, 0.50 (55%) in r²SCAN+rVV10, 0.35 (39%) in optB88-vdW and 0.16 (18%) in RPBE. On average rev-vdW-DF2 put the 7 from the gas 0.56 eV (77%) too low, the 5 splittings on the surface 0.29 eV (31%) too low and the 3 recombinations 0.28 eV (22%) too high. In rev-vdW-DF2, 29 differences between them of over 0.2 eV (0.87 on average) were 58% off, and 86% had the right sign. So rev-vdW-DF2 missed our pass mark (0.2 eV and 25%, with differences under 50% off and 85% right in sign). RPBE met it. Trends between faces are barely tested. No measured case had a halogen, a precursor or a large ligand, or was on Mo or a silicide.", "A random 162 steps were searched again on PET-MAD alone, about three times as hard and from another seed. In rev-vdW-DF2 its top was over 0.1 eV lower (about 14% of a typical barrier) in 24, and that much higher in 11. Only 10 of the lower ones were converged saddles that lead to the products, and those were at most 0.5 eV lower.", "As a test of the program alone, VASP made r²SCAN+rVV10 single points on the same structures for 1099 steps of smaller fragments without spin. Its barriers differed from our DFT code's by a mean 0.004 eV (0.6% of their mean size), and by at most 0.03."], "outcome": "The top is a saddle that was converged on DFT's forces, with a negative curvature along its mode. DFT relaxations from its two sides gave the structures before and after it. Those could stop at 0.05 eV/Å, so either may be a shelf and no true minimum.", "top_above_the_reactants_eV": {"rev-vdW-DF2": 0.48, "r²SCAN+rVV10": 0.45, "optB88-vdW": 0.61, "RPBE": 0.66, "range": "0.21 eV, 38% of their mean size (0.16 eV without RPBE)"}, "reaction_energy_eV": {"rev-vdW-DF2": -0.17, "r²SCAN+rVV10": -0.21, "optB88-vdW": -0.03, "RPBE": 0.02, "range": "0.23 eV, 214% of their mean size (0.18 eV without RPBE)", "signs": "too near zero to tell"}, "rates": {"about": "By transition-state theory, at kT/h over the highest in free energy of the top and the two sides, with no tunnelling, diffusion or count of equivalent paths. Where two fragments meet, a constant is per site, and is to be multiplied by both coverages. The adsorbate's atoms vibrate harmonically on a rigid slab, with imaginary modes and those under 50 cm⁻¹ raised to that, which understates the entropy of what is loosely bound.", "°C": [200, 300, 400], "forward": {"rev-vdW-DF2_zero_point_change_to_the_top_eV": -0.17, "rev-vdW-DF2_prefactor_over_the_top_at_300_°C_per_s": "5.9e+12", "log10_rate_constant_per_s": {"rev-vdW-DF2": [9.4, 10.0, 10.5], "r²SCAN+rVV10": [9.7, 10.3, 10.7], "optB88-vdW": [8.0, 8.9, 9.5], "RPBE": [7.5, 8.5, 9.2], "range": [2.2, 1.8, 1.5], "range_without_RPBE": [1.7, 1.4, 1.2]}}, "backward": {"rev-vdW-DF2_zero_point_change_to_the_top_eV": -0.01, "rev-vdW-DF2_prefactor_over_the_top_at_300_°C_per_s": "1.6e+13", "log10_rate_constant_per_s": {"rev-vdW-DF2": [6.3, 7.6, 8.5], "r²SCAN+rVV10": [6.2, 7.5, 8.4], "optB88-vdW": [6.4, 7.6, 8.5], "RPBE": [6.5, 7.7, 8.6], "range": [0.3, 0.2, 0.2], "range_without_RPBE": [0.2, 0.1, 0.1]}}}, "in_rev-vdW-DF2": {"apart": {"CH3NHCH2CH2*": "C to 1 Ni; N to 1 Ni", "CH3NHCH2CH*": "C to 3 Ni; N to 1 Ni", "H*": "H to 3 Ni"}, "along_the_path": {"before": {"eV_against_the_top_on_the_structures_mesh": -0.44, "parting_C1–H3_Å": 1.14, "bonded": "C to 2 Ni; N to 1 Ni"}, "top": {"eV_against_the_top_on_the_structures_mesh": 0.0, "parting_C1–H3_Å": 1.64, "bonded": "C to 3 Ni; H to 1 Ni; N to 1 Ni"}, "after": {"eV_against_the_top_on_the_structures_mesh": -0.6, "parting_C1–H3_Å": 2.66, "bonded": "C to 3 Ni; H to 3 Ni; N to 1 Ni"}}, "at_the_top": {"bonds_to_the_slab_Å": {"C1–Ni(s)": [1.93, 1.97, 2.29], "H3–Ni(s)": [1.51], "N7–Ni(s)": [2.04]}, "own_bonds_Å": {"C1–C4": 1.52, "C4–N7": 1.49, "N7–C9": 1.48}, "bader_charge_e": -0.26, "bader_charges_e": {"C1": -0.33, "C4": 0.32, "N7": -0.94, "C9": 0.3}, "work_function_eV": {"clean": 5.33, "with_it": 3.95}, "d_band_centre_of_the_bonded_atoms_when_clean_eV": -1.46, "moment_of_the_cell_μB": {"clean": 41.45, "with_it": 40.41}, "largest_move_of_a_slab_atom_Å": 0.15, "wavenumbers_cm-1": "872i 78 98 146 191 247 268 323 349 385 477 561 853 857 920 972 992 1057 1105 1120 1196 1243 1308 1386 1395 1414 1436 1441 1793 2752 2860 2910 2947 2995 3024 3277", "structure_Å": "C1 0.00 0.00 1.49; H2 -0.90 0.46 1.97; H3 0.73 1.46 1.43; C4 0.76 -0.74 2.59; H5 0.82 -0.13 3.52; H6 0.22 -1.67 2.83; N7 2.13 -1.12 2.16; H8 2.72 -0.28 2.24; C9 2.71 -2.16 3.03; H10 2.66 -1.87 4.10; H11 2.16 -3.10 2.88; H12 3.76 -2.33 2.75; Ni(s) -0.28 -1.31 0.05; Ni(s) -1.55 0.81 0.01; Ni(s) 0.98 0.85 0.07; Ni(s) 2.25 -1.37 0.14"}}, "run_times": ["a search for a fragment's poses with the learned potential PET-MAD (76 atoms): 598 s on 16 vCPUs (Intel Xeon).", "a search for a step's saddles with the learned potential PET-MAD (76 atoms): 607 s on 16 vCPUs (AMD EPYC).", "rev-vdW-DF2 search for a saddle and its ends in our DFT code, with the learned potential PET-MAD choosing the steps (76 atoms): 946 s on 16 vCPUs (AMD EPYC).", "rev-vdW-DF2 relaxation of a slab in our DFT code (64 atoms): 78 s on 16 vCPUs (AMD EPYC).", "rev-vdW-DF2 single point on a slab in our DFT code, with a search for lower electronic states, 3 runs (64 to 76 atoms): 123 to 345 s each on 16 vCPUs (AMD EPYC).", "r²SCAN+rVV10 single point on a slab in our DFT code, with a search for lower electronic states, 2 runs (64 to 76 atoms): 803 to 859 s each on 16 vCPUs (AMD EPYC).", "optB88-vdW single point on a slab in our DFT code, with a search for lower electronic states, 2 runs (64 to 76 atoms): 281 to 463 s each on 16 vCPUs (AMD EPYC, Intel Xeon).", "RPBE single point on a slab in our DFT code, with a search for lower electronic states, 2 runs (64 to 76 atoms): 187 to 361 s each on 16 vCPUs (Intel Xeon).", "searches for saddles and their ends with a learned potential, and not DFT (76 atoms): 18 s on one shared H100.", "rev-vdW-DF2 force constants of an adsorbate by finite differences in our DFT code, 2 runs (76 atoms): 740 to 1,513 s each on 16 vCPUs (AMD EPYC, Intel Xeon)."]}